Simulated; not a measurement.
{"material": "amorphous Sn₄₁Zn₃₄Ga₂₅ oxide", "family": "amorphous oxide semiconductors", "design": {"base": "Sn", "second": "Zn", "second_percent": 34, "third": "Ga", "third_percent": 25, "fourth": null, "fourth_percent": 0}, "nominal_atomic_percent": {"Ga": 9.86, "O": 60.55, "Sn": 16.17, "Zn": 13.41}, "method": "One cell of this glass, which learned potentials quenched from the melt and DFT then relaxed. One cell's values scatter about the glass's. Springs kept the hot anions from pairing. So fast a quench leaves more disorder than a real glass has, and the composition may really crystallise or unmix. VASP then calculated the cells in r²SCAN+rVV10 at one k-point, without spin. A cell counts as relaxed if no force is over 0.15 eV/Å. A learned potential proposes how the ions follow a strain or a field, and directions in which it slides are pinned. That can leave one cell's modulus a fifth too high. The moduli are Voigt's averages, an upper bound. Neighbours are counted within 1.32 times the cation's usual distance to its three nearest anions, and their means are over the cations. The mean bond length averages each kind of bond's median. The formation energy is from the elements' crystals and molecules, whose runs had their own cutoff and k-meshes, with no correction. The electrons' responses are plain r²SCAN's. ε∞ is from our DFT code, by perturbation theory on a 3×3×3 mesh, with the cells as VASP had relaxed them. The ions' part of κ is VASP's, with Born charges from a finite field at one k-point. The spectrum is VASP's, of independent electrons on a 3×3×3 mesh, with the empty bands raised by HSE06's shift. Tauc's line is fitted where α is 30,000 to 200,000 per cm, and no gap is given where it ends well below the cells' lowest transitions. The index is at 633 nm, from our DFT code's ε∞, with that spectrum's dispersion.", "check_against_measurements": {"summary": "Against measurements on dense films and bulk glasses of oxides and oxynitrides, this method's mean error, and its root-mean-square error in a change, were: density 1% low and 5% (45 cases); Young's modulus 18% low and 21% (29 cases); index 1% high and 3% (34 cases); dielectric constant κ 3% low and 37% (76 cases); Tauc gap 13% low and 23% (31 cases, and 1 with no value). Over amorphous materials of all sorts, they were 1% high and 2% for 50 bond lengths, and 1% high and 13% for 53 coordination numbers. No formation energy or thermal conductivity was compared. Those cases had ε∞ from VASP's finite field at one k-point, so the index and κ with our DFT code's ε∞ haven't been compared with measurements.", "properties": {"density": {"bar": "met", "least_change_taken_as_resolved": "12%"}, "Young's modulus": {"bar": "missed, with an error in a change of 21% (23% among films), against a bar of 11% and 64% for predicting no change", "least_change_taken_as_resolved": "26%"}, "refractive index": {"bar": "missed, with an error in a change of 4.1% among films, against a bar of 3.5% and 19% for predicting no change", "least_change_taken_as_resolved": "7%"}, "dielectric constant κ": {"bar": "missed, with an error in a change of 37% (45% among films), against a bar of 15% and 90% for predicting no change", "least_change_taken_as_resolved": "57%"}, "mean bond length": {"bar": "missed, with an error in a change of 2.7% among films, against a bar of 2% and 22% for predicting no change", "least_change_taken_as_resolved": "4%"}, "mean coordination number": {"bar": "missed, with an error in a change of 13% (15% among films), against a bar of 10% and 69% for predicting no change", "least_change_taken_as_resolved": "17%"}}}, "atoms_in_the_cell": {"Ga": 10, "O": 61, "Sn": 16, "Zn": 14}, "density_g_per_cm3": 6.096, "youngs_modulus_gpa": 124.005, "mean_coordination": 5.1, "mean_bond_length_angstrom": 2.009, "formation_energy_ev_per_atom": -1.771, "static_dielectric_constant": 13.213, "refractive_index": 2.081, "bulk_modulus_gpa": 128.02, "shear_modulus_gpa": 46.32, "electronic_dielectric_constant": 4.135, "hse06_gap_between_levels_at_gamma_ev": 2.551, "failures": [], "structure_from_the_learned_potential": {"cubic_cell_side_angstrom": 10.711, "positions_angstrom": {"Ga": [[9.321, 8.451, 4.143], [3.758, 5.222, 4.063], [10.427, 4.279, 4.444], [8.614, 6.294, 6.809], [2.132, 8.186, 0.011], [1.213, 5.529, 1.795], [4.108, 2.877, 6.819], [7.311, 8.499, 1.537], [8.575, 9.098, 8.861], [3.859, 1.307, 3.984]], "O": [[9.0, 10.222, 4.492], [3.024, 2.227, 10.42], [3.039, 6.998, 4.35], [3.604, 6.966, 0.126], [3.461, 3.143, 3.637], [1.022, 9.68, 10.071], [0.148, 5.788, 3.267], [2.961, 5.186, 2.292], [0.078, 0.219, 2.233], [5.309, 8.772, 1.977], [2.559, 9.051, 1.666], [8.444, 9.361, 0.04], [1.234, 3.808, 0.912], [1.532, 8.419, 6.256], [2.03, 10.649, 7.514], [6.794, 6.415, 5.796], [1.113, 5.085, 5.447], [6.767, 0.916, 5.956], [8.669, 4.68, 5.169], [4.049, 4.794, 5.906], [10.013, 5.428, 7.726], [8.079, 7.554, 3.074], [4.971, 3.434, 1.167], [5.512, 0.808, 0.332], [6.732, 7.096, 0.469], [7.003, 2.562, 9.813], [1.057, 0.504, 4.689], [10.052, 7.827, 8.93], [10.338, 3.114, 2.974], [2.35, 3.139, 7.316], [7.363, 5.417, 8.155], [3.043, 0.947, 2.219], [9.455, 1.172, 10.36], [8.124, 1.907, 4.054], [5.583, 1.243, 3.277], [1.548, 4.996, 9.129], [4.538, 4.334, 8.841], [6.269, 3.864, 4.336], [8.57, 2.776, 7.453], [6.179, 9.03, 4.653], [3.427, 9.958, 4.169], [9.448, 4.556, 10.397], [7.942, 2.177, 1.535], [7.514, 10.283, 2.126], [5.313, 6.205, 3.272], [10.552, 2.538, 5.508], [9.676, 7.286, 5.544], [4.801, 9.45, 7.154], [5.022, 6.864, 8.253], [7.504, 0.085, 8.782], [7.628, 7.956, 7.794], [0.437, 1.95, 8.344], [3.485, 1.426, 5.771], [0.416, 8.461, 3.586], [3.695, 9.75, 10.047], [0.769, 6.825, 0.535], [2.213, 7.71, 8.814], [4.51, 1.534, 8.289], [9.824, 10.091, 7.743], [5.949, 3.324, 6.929], [7.663, 4.681, 2.237]], "Sn": [[1.637, 10.003, 3.145], [10.054, 1.3, 3.833], [2.97, 3.125, 1.688], [5.037, 2.67, 9.907], [10.559, 6.011, 9.606], [7.04, 0.033, 4.111], [1.073, 7.005, 4.869], [0.836, 9.003, 8.084], [1.398, 1.611, 6.454], [6.472, 3.013, 2.526], [7.236, 5.759, 3.864], [9.294, 1.213, 8.371], [7.542, 0.712, 0.233], [7.503, 2.859, 5.74], [5.556, 5.298, 7.149], [4.222, 10.233, 1.189]], "Zn": [[2.918, 0.587, 9.157], [9.266, 3.694, 1.426], [4.058, 8.466, 8.65], [4.973, 6.718, 1.375], [5.899, 0.348, 7.582], [6.709, 6.896, 9.34], [4.569, 8.221, 3.81], [1.121, 4.671, 7.257], [3.347, 5.776, 9.39], [6.286, 8.372, 6.439], [3.172, 9.672, 6.097], [8.138, 3.929, 9.079], [1.333, 3.1, 9.696], [10.334, 10.31, 0.457]]}}, "structure_relaxed_by_dft": {"cubic_cell_side_angstrom": 10.693, "positions_angstrom": {"Ga": [[9.309, 8.436, 4.127], [3.75, 5.188, 4.056], [10.409, 4.266, 4.451], [8.596, 6.296, 6.809], [2.133, 8.177, 0.009], [1.192, 5.529, 1.785], [4.102, 2.877, 6.811], [7.297, 8.477, 1.532], [8.558, 9.082, 8.841], [3.85, 1.311, 3.974]], "O": [[8.986, 10.21, 4.49], [3.013, 2.235, 10.41], [3.03, 6.972, 4.331], [3.607, 6.963, 0.116], [3.427, 3.158, 3.64], [1.039, 9.685, 10.032], [0.13, 5.784, 3.265], [2.953, 5.184, 2.255], [0.072, 0.218, 2.226], [5.306, 8.753, 1.974], [2.556, 9.045, 1.662], [8.435, 9.334, 0.046], [1.191, 3.792, 0.916], [1.533, 8.402, 6.232], [2.029, 10.627, 7.493], [6.773, 6.396, 5.784], [1.134, 5.066, 5.434], [6.753, 0.918, 5.944], [8.65, 4.67, 5.169], [4.037, 4.775, 5.911], [10.005, 5.425, 7.71], [8.069, 7.528, 3.06], [4.964, 3.43, 1.176], [5.508, 0.811, 0.34], [6.707, 7.068, 0.468], [6.994, 2.552, 9.803], [1.052, 0.502, 4.685], [10.037, 7.823, 8.912], [10.352, 3.097, 2.977], [2.34, 3.128, 7.321], [7.35, 5.409, 8.152], [3.024, 0.966, 2.21], [9.442, 1.172, 10.336], [8.107, 1.912, 4.04], [5.571, 1.237, 3.264], [1.546, 4.991, 9.127], [4.542, 4.335, 8.841], [6.245, 3.847, 4.329], [8.555, 2.778, 7.442], [6.166, 9.011, 4.643], [3.428, 9.944, 4.149], [9.424, 4.572, 10.392], [7.956, 2.167, 1.53], [7.506, 10.267, 2.129], [5.302, 6.178, 3.269], [10.518, 2.521, 5.515], [9.663, 7.277, 5.537], [4.794, 9.44, 7.137], [5.014, 6.862, 8.225], [7.482, 0.075, 8.771], [7.622, 7.936, 7.765], [0.435, 1.929, 8.338], [3.477, 1.428, 5.761], [0.424, 8.445, 3.569], [3.707, 9.734, 10.036], [0.757, 6.837, 0.532], [2.204, 7.692, 8.785], [4.496, 1.533, 8.283], [9.806, 10.078, 7.707], [5.949, 3.315, 6.927], [7.674, 4.669, 2.24]], "Sn": [[1.634, 9.993, 3.139], [10.03, 1.292, 3.825], [2.951, 3.129, 1.677], [5.028, 2.664, 9.896], [10.544, 6.008, 9.586], [7.022, 0.029, 4.106], [1.07, 6.987, 4.857], [0.833, 8.991, 8.052], [1.394, 1.605, 6.45], [6.48, 3.005, 2.516], [7.228, 5.744, 3.859], [9.269, 1.211, 8.35], [7.535, 0.705, 0.238], [7.493, 2.857, 5.729], [5.548, 5.285, 7.146], [4.223, 10.22, 1.2]], "Zn": [[2.898, 0.578, 9.151], [9.282, 3.683, 1.424], [4.052, 8.457, 8.629], [4.951, 6.677, 1.379], [5.878, 0.349, 7.567], [6.694, 6.892, 9.326], [4.557, 8.189, 3.801], [1.128, 4.664, 7.251], [3.341, 5.78, 9.358], [6.267, 8.347, 6.425], [3.179, 9.665, 6.077], [8.125, 3.926, 9.083], [1.311, 3.091, 9.681], [10.334, 10.3, 0.451]]}}, "run_times": ["melt and quench on the learned potential PET-MAD-S 1.6, 6 runs (99 to 104 atoms): 9,112 to 15,511 s each on 4 vCPUs (AMD EPYC).", "r²SCAN response to a field in our DFT code, 4 runs (99 to 104 atoms): 26 to 29 s each on one H100."]}